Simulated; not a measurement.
{"material": "amorphous SiO₂/largely crystalline HfO₂ with an oxide layer of 50% Sr and 50% Ti", "family": "dipole layers between amorphous silica and largely crystalline hafnia", "design": {"dopant": "Sr", "codopant": "Ti", "share": 50}, "added_cations_1e14_per_cm2": {"Sr": 3.63, "Ti": 3.63}, "method": "Learned potentials made this structure. NEP89 quenched the two films, and PET-MAD relaxed them, and then, with every mass set to 25 u, melted the middle of the stack at 5000 K, held it at 3200 K for 4.5 ps, cooled it to 1400 K in 9 ps and then to 100 K, and relaxed it. r²SCAN at 500 eV (PAW, Γ point, dipole correction) then relaxed it for up to 12 steps, towards 0.12 eV/Å. Atoms tagged 0 stayed where the potentials put them, and those tagged 2 moved as one body. The undoped stacks' and crystalline oxides' values were calculated beforehand in the DFT code, with the same PAW files. A threshold shift is the vacuum step of a blank, which is the same stack with a layer of HfO₂, less this stack's.", "check_against_measurements": "This method missed its check: for six elements, differences between mean shifts were 0.32 V off, where 0.25 was allowed and predicting no change gives 0.44. That supports a large change's direction, and not its size. The other quantities are unchecked. Measured with Sr alone, in other stacks: the most negative of five caps of unknown dose (Kirsch et al., Applied Physics Letters, 2008), whose shifts were 0.25 to 0.6 V in size (Sivasubramani et al., VLSI Symposium 2007). Measured with Ti alone, in other stacks: about +0.25 V for 1 nm of its oxide (Maeng et al., Applied Physics Letters 96, 082905, 2010).", "limits": "There is no silicon channel, gate metal or fixed charge, and the layer was put at the interface by hand. The potentials have no explicit long-range electrostatics. PET-MAD's energies favour large dipoles more than r²SCAN's do, so it probably exaggerates differences between layers. The slab's free faces can set its gap. The melt's height is fixed by an assumed volume for each oxide, which the added thickness mostly repeats.", "note": "This is one small glass. Its step scatters from glass to glass by 0.6 to 1.2 V, depending on the layer, so only the mean of many is a prediction. A state's shares are as the DFT code divides it among the atoms, and another division would give other shares.", "zero_of_the_shifts": "The blank only adds HfO₂ to HfO₂, which should shift nothing, yet its vacuum step lies 0.26 ± 0.05 V from that of the stack with no layer, for an unknown cause. So the zero of these shifts is unsure by about that much, and those from the blank were mostly more negative than the measured ones.", "threshold_shift_of_all_cells_V": {"mean": -0.597, "standard_error": 0.075, "cells": 128, "mean_from_the_stack_with_no_layer": -0.332}, "r2SCAN": {"vacuum_step_hafnia_less_silica_eV": -1.023, "slab_gap_eV": 3.203, "highest_filled_state_shares": {"Si": 0.0, "O": 0.95, "Hf": 0.03, "Sr": 0.01, "Ti": 0.0}, "lowest_empty_state_shares": {"Si": 0.01, "O": 0.21, "Hf": 0.01, "Sr": 0.0, "Ti": 0.77}, "threshold_shift_V": -0.521, "largest_force_left_eV_per_angstrom": 0.061, "dopants": {"Sr": {"effective_coordination_number": 5.15, "oxygen_bond_angstrom": 2.523, "share_of_its_oxygens_on_Si": 0.35, "share_of_its_oxygens_on_Hf": 0.74}, "Ti": {"effective_coordination_number": 4.0, "oxygen_bond_angstrom": 1.859, "share_of_its_oxygens_on_Si": 0.33, "share_of_its_oxygens_on_Hf": 0.53}}, "Si_O_Si_bridges": 41, "oxygens_on_one_Si": 14, "O_O_bonds": 0}, "structure_from_the_learned_potentials": {"cell_angstrom": [10.5, 10.5, 29.0], "elements": "Si O Si Si Si O O O O Si O O Si O O O O O Si O O Si O O Si Si O Si O Si O O O O Si O O Si O Si O O O Si Si O Si Si Si O Si O O O Si O O O O O O O O Si O O O O O Si O O Hf O Hf O O O O O O Hf O O O Hf Hf O Hf O O Hf Hf Hf O O Hf O Hf O O Hf Hf Hf O Hf O O O Hf O O Hf Hf Hf O O O O O O Hf O O Hf O O O O O O O O O O Hf O O Hf Hf O O O O O O Sr O Ti Ti O Sr O Ti O O O O O O O Ti Sr Sr", "tags": "00001001110001000001110011011001110110111000011011000011100110111100100022121212221221212222211121112112212222112212212112211122222111111211111111111111111111111111", "positions_angstrom": [[8.664, 9.329, 6.292], [10.185, 8.838, 6.231], [7.684, 6.596, 6.145], [7.259, 2.282, 8.571], [6.471, 9.839, 14.39], [2.057, 10.131, 6.213], [5.978, 1.662, 7.777], [2.317, 5.981, 11.324], [4.302, 7.698, 11.967], [2.69, 2.279, 9.239], [9.453, 3.037, 5.298], [3.985, 9.291, 7.688], [4.941, 5.082, 6.318], [10.091, 10.073, 9.876], [10.035, 4.465, 7.547], [1.264, 8.725, 8.277], [8.048, 9.364, 7.812], [1.68, 3.224, 8.344], [7.469, 8.053, 8.612], [2.408, 2.336, 13.212], [3.53, 7.351, 9.473], [1.111, 8.964, 12.596], [6.226, 5.941, 5.802], [8.746, 0.332, 5.682], [5.078, 4.365, 9.278], [3.752, 6.601, 10.889], [8.416, 2.32, 7.456], [9.117, 0.727, 10.652], [4.013, 3.196, 9.495], [5.539, 1.998, 6.231], [4.389, 0.881, 5.961], [0.105, 7.199, 15.32], [0.128, 7.243, 10.163], [7.915, 1.378, 9.711], [3.386, 0.126, 7.002], [2.292, 1.634, 10.685], [0.41, 4.76, 9.961], [2.026, 5.938, 6.166], [6.038, 9.466, 12.752], [4.678, 9.325, 11.844], [6.621, 3.705, 9.239], [6.88, 1.986, 5.309], [7.811, 8.13, 5.544], [4.512, 8.522, 8.989], [0.859, 4.606, 8.461], [1.709, 8.949, 11.018], [2.411, 1.031, 12.219], [1.22, 8.806, 6.655], [0.704, 5.958, 11.029], [4.91, 5.422, 10.55], [9.922, 4.499, 5.918], [8.8, 5.603, 5.523], [1.813, 5.718, 7.766], [5.887, 7.891, 8.471], [1.17, 0.058, 16.303], [10.307, 5.319, 12.202], [1.961, 7.973, 13.561], [4.932, 5.23, 7.922], [3.539, 5.602, 5.7], [3.722, 0.041, 12.334], [1.228, 0.085, 12.852], [0.9, 5.006, 5.402], [4.865, 9.518, 10.237], [0.63, 8.799, 9.79], [7.881, 7.996, 10.164], [7.811, 8.835, 14.414], [4.967, 3.49, 6.007], [1.839, 7.519, 5.912], [3.716, 6.366, 15.235], [8.409, 1.913, 5.884], [7.998, 6.759, 7.759], [3.024, 1.074, 8.246], [6.223, 5.295, 22.176], [7.334, 3.545, 21.886], [7.249, 10.194, 18.933], [10.056, 0.043, 21.688], [2.517, 9.741, 16.069], [7.665, 1.796, 23.7], [0.984, 0.296, 17.936], [4.856, 1.793, 23.652], [10.055, 3.538, 21.684], [3.558, 0.042, 23.275], [10.286, 10.052, 15.714], [2.086, 0.042, 21.883], [7.336, 0.047, 21.886], [3.736, 5.569, 17.068], [0.971, 1.792, 22.165], [3.232, 1.571, 19.292], [0.973, 8.792, 22.168], [2.414, 8.793, 23.697], [2.413, 1.795, 23.691], [8.81, 3.542, 23.273], [0.972, 5.291, 22.166], [9.365, 7.174, 19.643], [7.37, 7.193, 18.887], [5.078, 7.266, 17.473], [6.223, 8.797, 22.174], [6.048, 5.323, 19.999], [7.372, 5.397, 17.874], [5.591, 4.787, 17.13], [4.807, 0.045, 21.692], [5.283, 7.103, 19.514], [9.271, 3.213, 19.367], [8.81, 0.045, 23.275], [7.667, 5.294, 23.702], [8.154, 8.528, 12.277], [10.108, 1.793, 23.644], [4.857, 5.294, 23.65], [2.085, 7.042, 21.884], [6.22, 1.796, 22.175], [7.975, 9.742, 17.167], [10.191, 2.846, 14.122], [3.559, 7.042, 23.276], [3.556, 3.542, 23.275], [10.318, 10.415, 19.594], [10.053, 7.041, 21.684], [4.856, 8.792, 23.647], [2.177, 7.056, 17.098], [2.414, 5.292, 23.696], [10.108, 7.847, 17.945], [0.61, 1.825, 20.024], [8.812, 7.043, 23.276], [7.666, 8.799, 23.701], [8.001, 6.466, 16.311], [1.722, 2.335, 18.152], [8.859, 5.201, 19.435], [4.805, 7.043, 21.691], [10.108, 5.291, 23.641], [4.805, 3.543, 21.692], [2.086, 3.544, 21.879], [10.108, 8.788, 23.643], [1.501, 1.715, 16.037], [3.413, 8.755, 19.021], [5.924, 8.973, 20.107], [0.034, 3.339, 17.932], [9.11, 8.236, 16.221], [3.454, 6.112, 19.144], [7.335, 7.046, 21.891], [4.292, 10.496, 19.69], [4.178, 8.936, 16.844], [8.728, 1.141, 19.094], [6.051, 1.241, 19.908], [7.767, 3.375, 18.032], [0.898, 8.712, 20.067], [10.002, 2.002, 11.17], [0.84, 6.046, 19.749], [8.542, 1.522, 16.026], [5.248, 10.274, 17.877], [1.913, 7.246, 18.96], [1.758, 6.739, 14.973], [2.971, 3.749, 17.547], [6.145, 6.618, 14.631], [7.309, 6.786, 12.579], [1.411, 3.038, 14.599], [8.713, 9.162, 19.913], [10.1, 8.423, 12.57], [8.074, 3.659, 12.285], [5.318, 9.024, 15.214], [1.63, 4.792, 14.826], [8.346, 10.487, 11.816], [6.74, 0.826, 14.765], [9.714, 3.414, 12.364], [7.836, 5.518, 10.754], [5.047, 3.29, 19.102]]}, "structure_after_r2SCAN": {"cell_angstrom": [10.5, 10.5, 29.0], "elements": "Si O Si Si Si O O O O Si O O Si O O O O O Si O O Si O O Si Si O Si O Si O O O O Si O O Si O Si O O O Si Si O Si Si Si O Si O O O Si O O O O O O O O Si O O O O O Si O O Hf O Hf O O O O O O Hf O O O Hf Hf O Hf O O Hf Hf Hf O O Hf O Hf O O Hf Hf Hf O Hf O O O Hf O O Hf Hf Hf O O O O O O Hf O O Hf O O O O O O O O O O Hf O O Hf Hf O O O O O O Sr O Ti Ti O Sr O Ti O O O O O O O Ti Sr Sr", "tags": "00001001110001000001110011011001110110111000011011000011100110111100100022121212221221212222211121112112212222112212212112211122222111111211111111111111111111111111", "positions_angstrom": [[8.664, 9.329, 6.292], [10.185, 8.838, 6.231], [7.684, 6.596, 6.145], [7.259, 2.282, 8.571], [6.478, 10.012, 14.238], [2.057, 10.131, 6.213], [5.978, 1.662, 7.777], [2.321, 6.018, 11.337], [4.33, 7.744, 11.938], [2.7, 2.29, 9.221], [9.453, 3.037, 5.298], [3.985, 9.291, 7.688], [4.941, 5.082, 6.318], [10.086, 10.114, 9.828], [10.035, 4.465, 7.547], [1.264, 8.725, 8.277], [8.048, 9.364, 7.812], [1.68, 3.224, 8.344], [7.469, 8.053, 8.612], [2.495, 2.449, 13.13], [3.527, 7.355, 9.47], [1.127, 9.086, 12.538], [6.226, 5.941, 5.802], [8.746, 0.332, 5.682], [5.083, 4.37, 9.277], [3.757, 6.623, 10.893], [8.416, 2.32, 7.456], [9.142, 0.781, 10.613], [4.023, 3.203, 9.478], [5.539, 1.998, 6.231], [4.389, 0.881, 5.961], [0.057, 7.378, 15.128], [0.153, 7.29, 10.148], [7.893, 1.365, 9.7], [3.386, 0.126, 7.002], [2.296, 1.665, 10.657], [0.433, 4.794, 9.963], [2.026, 5.938, 6.166], [6.074, 9.567, 12.62], [4.677, 9.381, 11.799], [6.626, 3.714, 9.228], [6.88, 1.986, 5.309], [7.811, 8.13, 5.544], [4.512, 8.522, 8.989], [0.859, 4.606, 8.461], [1.727, 9.051, 10.968], [2.447, 1.111, 12.191], [1.22, 8.806, 6.655], [0.709, 6.013, 11.015], [4.909, 5.435, 10.548], [9.922, 4.499, 5.918], [8.8, 5.603, 5.523], [1.813, 5.718, 7.766], [5.887, 7.891, 8.471], [1.156, 0.236, 16.109], [10.285, 5.393, 12.174], [2.018, 8.125, 13.476], [4.932, 5.23, 7.922], [3.539, 5.602, 5.7], [3.736, 0.096, 12.312], [1.233, 0.203, 12.807], [0.9, 5.006, 5.402], [4.845, 9.558, 10.196], [0.631, 8.849, 9.774], [7.903, 8.026, 10.148], [7.816, 9.01, 14.306], [4.967, 3.49, 6.007], [1.839, 7.519, 5.912], [3.684, 6.495, 15.045], [8.409, 1.913, 5.884], [7.998, 6.759, 7.759], [3.024, 1.074, 8.246], [6.184, 5.535, 21.945], [7.296, 3.785, 21.655], [7.217, 10.432, 18.723], [10.017, 0.283, 21.457], [2.486, 9.903, 15.861], [7.626, 2.036, 23.469], [0.961, 0.478, 17.735], [4.817, 2.033, 23.421], [10.016, 3.778, 21.453], [3.52, 0.282, 23.044], [10.271, 10.253, 15.505], [2.048, 0.282, 21.652], [7.297, 0.287, 21.656], [3.706, 5.756, 16.883], [0.932, 2.032, 21.934], [3.199, 1.794, 19.099], [0.934, 9.032, 21.937], [2.376, 9.034, 23.467], [2.375, 2.035, 23.46], [8.772, 3.783, 23.042], [0.934, 5.531, 21.935], [9.312, 7.404, 19.439], [7.334, 7.42, 18.673], [5.036, 7.479, 17.253], [6.185, 9.037, 21.943], [6.017, 5.545, 19.758], [7.344, 5.594, 17.691], [5.572, 5.004, 16.904], [4.768, 0.285, 21.461], [5.251, 7.331, 19.296], [9.268, 3.429, 19.138], [8.771, 0.285, 23.044], [7.628, 5.534, 23.471], [8.187, 8.608, 12.218], [10.07, 2.034, 23.414], [4.818, 5.534, 23.42], [2.046, 7.282, 21.653], [6.182, 2.036, 21.944], [7.979, 9.962, 16.98], [10.242, 2.924, 13.983], [3.52, 7.282, 23.045], [3.518, 3.782, 23.044], [10.27, 10.634, 19.374], [10.015, 7.282, 21.453], [4.818, 9.032, 23.417], [2.117, 7.214, 16.875], [2.375, 5.532, 23.466], [10.107, 8.074, 17.765], [0.573, 2.058, 19.79], [8.774, 7.283, 23.045], [7.628, 9.039, 23.471], [7.985, 6.669, 16.142], [1.696, 2.529, 17.946], [8.846, 5.417, 19.219], [4.767, 7.283, 21.46], [10.07, 5.531, 23.41], [4.767, 3.783, 21.462], [2.047, 3.784, 21.649], [10.07, 9.028, 23.413], [1.544, 1.878, 15.869], [3.378, 8.992, 18.775], [5.885, 9.208, 19.878], [0.01, 3.531, 17.68], [9.092, 8.423, 16.04], [3.418, 6.348, 18.935], [7.296, 7.286, 21.66], [4.261, 10.722, 19.475], [4.159, 9.165, 16.658], [8.697, 1.369, 18.877], [6.011, 1.478, 19.692], [7.746, 3.581, 17.818], [0.864, 8.942, 19.847], [10.028, 2.085, 11.034], [0.819, 6.263, 19.549], [8.545, 1.74, 15.803], [5.222, 10.525, 17.66], [1.856, 7.474, 18.743], [1.724, 6.891, 14.861], [2.942, 3.94, 17.341], [6.084, 6.764, 14.543], [7.337, 6.875, 12.555], [1.455, 3.191, 14.466], [8.672, 9.388, 19.705], [10.134, 8.51, 12.496], [8.089, 3.685, 12.219], [5.309, 9.212, 15.04], [1.604, 4.94, 14.694], [8.421, 10.578, 11.829], [6.727, 1.013, 14.56], [9.74, 3.48, 12.25], [7.774, 5.563, 10.768], [5.014, 3.501, 18.88]]}, "run_times": ["melt and quench of 2 cells with the learned potential PET-MAD, 64 runs (164 atoms): 2,207 to 5,026 s each on 4 vCPUs (AMD EPYC, Intel Xeon).", "r²SCAN relaxation, 128 runs (164 atoms): 118 to 1,129 s each on 16 vCPUs (AMD EPYC, Intel Xeon).", "HSE06 single point, 4 runs (164 atoms): 443 to 894 s each on 16 vCPUs (AMD EPYC, Intel Xeon)."]}